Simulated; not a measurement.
{"formula": "Ra2SrPoO6", "space_group": "R-3", "property": "electric field gradients and quadrupole couplings", "method": {"name": "r²SCAN", "program": "dft", "known_error": "In our tests on 74 crystals, 83 quadrupole couplings of various elements lay typically 10% from the measured ones, and within 25% four times in five, though small ones can be far off."}, "notes": ["The gradients are for atoms at rest. Vzz is the tensor's principal value of largest size. A coupling is the size of eQVzz/h, for the isotope's tabulated quadrupole moment Q (Stone, IAEA, INDC(NDS)-0833, 2021).", "Spin–orbit coupling is left out, which can move the gradients at and beside Po. In our tests it moved some heavy elements' by next to nothing, and Bi's in Bi₂Se₃ by over half.", "We haven't compared a gradient at Ra and Po with measurement, so the known error doesn't cover it.", "The remaining notes are on the crystal's structure and ground state.", "Nearly all the compounds of Po and Ra from which the hull is built are copies of like elements' compounds, so a missing competing phase is likelier than usual."], "caution": "The crystal's structure or ground state is in some doubt; see the notes after the results.", "values": {"sites": {"Ra": {"Vzz_1e21_V_per_m2": 5.44, "asymmetry": 0.0}, "Sr": {"Vzz_1e21_V_per_m2": 1.15, "asymmetry": 0.0, "isotope": "87Sr", "quadrupole_coupling_size_MHz": 8.48, "highest_NQR_line_MHz": 1.41}, "Po": {"Vzz_1e21_V_per_m2": 0.169, "asymmetry": 0.0}, "O": {"Vzz_1e21_V_per_m2": 10.4, "asymmetry": 0.06, "Vzz_axis": "towards a neighbouring Po", "isotope": "17O", "quadrupole_coupling_size_MHz": 6.46, "highest_NQR_line_MHz": 1.94}}}, "structure": {"cell": {"a": 6.293, "c": 15.25}, "sites": [["Ra", "6c", 0, 0, 0.2509], ["Sr", "3a", 0, 0, 0], ["Po", "3b", 0, 0, 0.5], ["O", "18f", 0.03, 0.4736, 0.244]], "relaxed_in": "r²SCAN", "starting_structure": "a guess, made by putting other elements into another crystal's structure, with its cell estimated from like compounds, by learned potentials and a fit to DFT's volumes"}, "ground_state": {"method": "r²SCAN", "program": "dft", "energy_above_hull_meV_per_atom": 0, "magnetic_order": "none"}, "notes_on_the_results": {"notes": ["Among the atoms of O, Vzz lies along 3 different directions.", "By Löwdin's projections, O's p orbital along the axis of Vzz holds 1.47 electrons, and the two across it 1.77 each on average. These counts move charge from anions to cations, so they compare only between sites with like neighbours, and to about 0.03 electron. In our tests such counts followed large changes of a gradient, but not always those of about 10%.", "The remaining notes are on the crystal's structure and ground state.", "Spin–orbit coupling narrows the gap in r²SCAN little, if at all. In our tests on such compounds of Pb, Bi or Po, that gap was typically 20 to 30% narrower than HSE06's, which may itself be too wide."]}, "run_times": {"this_property": ["r²SCAN single point with electric field gradients (10 atoms, 6×6×6 k-mesh): 25 s on 4 vCPUs (Intel Xeon).", "r²SCAN single point (10 atoms, 6×6×6 k-mesh): 48 s on 4 vCPUs (Intel Xeon).", "Together these used 4.9 vCPU-minutes."]}}